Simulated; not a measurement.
{"formula": "Ag2Zn3Ga2", "space_group": "C2/m", "property": "plasma frequency and Fermi velocity", "method": {"name": "r²SCAN", "program": "The DFT code and BoltzTraP2 26.3.1", "known_error": "In our tests on 28 metals, its plasma frequencies missed the measured ones by 13% in the median and were mostly too high, most of all in the magnets Fe and FeSn, at 1.7 and 2.6 times the measured."}, "notes": ["BoltzTraP2 interpolated the bands from 3798 irreducible k-points. The sums over the Fermi surface are at 300 K, without spin–orbit coupling. The plasma frequency is Drude's, unscreened. All electrons are taken to have one mean free path λ, which isn't calculated. Correlations that make electrons heavier are left out."], "values": {"plasma_frequency_eV": 7.93, "rms_fermi_velocity_1e5_m_per_s": 11.3, "resistivity_times_mean_free_path_1e-16_ohm_m2": 9.48, "lowest_plasma_frequency_eV": 5.9, "highest_plasma_frequency_eV": 8.98, "resistivity_times_mean_free_path_along_best_axis_1e-16_ohm_m2": 7.64, "resistivity_times_mean_free_path_along_worst_axis_1e-16_ohm_m2": 15.4}, "structure": {"cell": {"a": 8.593, "b": 3.864, "c": 6.792, "beta": 92.69}, "sites": [["Ag", "4i", 0.4273, 0, 0.2757], ["Zn", "2a", 0, 0, 0], ["Zn", "4i", 0.2873, 0, 0.8733], ["Ga", "4i", 0.1405, 0, 0.4128]], "relaxed_in": "r²SCAN", "starting_structure": "a calculated one from the Alexandria database"}, "ground_state": {"method": "r²SCAN", "program": "dft", "energy_above_hull_meV_per_atom": 88, "magnetic_order": "none"}, "notes_on_the_results": {"notes": ["The plasma frequency is 8.98 eV at 16° from the normal to the ab plane, 8.56 along b and 5.90 at 16° from a, with a root mean square of 7.93. On their own k-mesh, these sums have 0.31 states per eV and atom at the Fermi level.", "The resistivity times λ is 7.64 × 10⁻¹⁶ Ω m² at 17° from the normal to the ab plane, 8.31 along b and 15.4 at 17° from a, with a harmonic mean of 9.48."]}, "run_times": {"this_property": ["r²SCAN single point with band energies, 9 runs (7 atoms, 400 k-points): from 6 s (bands at 184 k-points) to 27 s (bands at 1,326 k-points) on 16 vCPUs, summing to 2.3 min.", "BoltzTraP2, band interpolation and Boltzmann transport, 3 runs (7 atoms, 5 bands): from 9 s (184 irreducible k-points) to 14 s (1,326 irreducible k-points) on 4 vCPUs (AMD EPYC), summing to 32 s.", "BoltzTraP2, band interpolation and Boltzmann transport (7 atoms, 5 bands, 3,798 irreducible k-points): 45 s on 32 vCPUs (AMD EPYC).", "Together these used 63 vCPU-minutes."]}}